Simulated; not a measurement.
{"formula": "CaIr4Zn8", "space_group": "I4/mmm", "property": "orbital make-up of the electronic states", "method": {"name": "r²SCAN, with Löwdin's projections of the states", "program": "our DFT code", "known_error": "In our tests on 61 crystals, our DFT code and VASP agreed within 0.05 eV on a centre and 1 point on a share nine times in ten, but another choice of orbitals often changes a share by 10 to 60% of itself, and typically moves a centre by 0.1 eV, or by 0.3 for an early metal's d and 0.7 for a metal's p."}, "notes": ["Our DFT code projects the states on free atoms' orbitals, made orthogonal by Löwdin's method, and our own script averages over energy, so counts and shares are approximate.", "A shell's centre is the mean energy of the middle 80% of its filled states, over all its element's atoms, and its marks are the means around their 10% and 90% points. Its count includes its share of the bonds, so a formally empty shell has one too.", "In our tests against measurement (in arXiv:1505.05245 and arXiv:2007.11150), r²SCAN put the d states of Zn and Cd 1.6 to 3.2 eV too high.", "Energies are from the Fermi level, and states are counted down to −12 eV, or −17 for Zn 3d. A shell may have gaps between its marks, so its centre is a mean and needn't be a level. Weight in a distant band can pull a mark far out, and the centre too.", "Densities of states are of both spins, and are converged to about 5%, except beside narrow peaks and in dips. Those at the Fermi level are averaged over about 0.1 eV, so beside a steep edge they take in its tail.", "The empty d shell of Ca is projected on for the shares, and not for the counts.", "The d shell of Ca is wide enough to take in part of the neighbours' states, so its weight at the Fermi level can be too high.", "These states are calculated without spin–orbit coupling, which would split Ir 5d."], "caution": "Some of these results are doubtful; see the notes after them.", "structure": {"cell": {"a": 8.547, "c": 5.575}, "sites": [["Ca", "2a", 0, 0, 0], ["Ir", "8f", 0.25, 0.25, 0.25], ["Zn", "8i", 0.3262, 0, 0], ["Zn", "8j", 0.2671, 0.5, 0]], "relaxed_in": "r²SCAN", "starting_structure": "a calculated one from the Alexandria database"}, "values": {"filled_shells": {"Ir 5d": {"electrons_per_atom": 8.6, "centre_eV": -2.68, "lower_mark_eV": -5.5, "upper_mark_eV": -0.8}, "Zn 3d": {"electrons_per_atom": 10.0, "centre_eV": -7.41, "lower_mark_eV": -7.9, "upper_mark_eV": -6.8}}, "states_at_the_fermi_level_per_eV_per_atom": 0.33, "mean_states_per_eV_per_atom_in_ranges_from_the_fermi_level": {"−1.5 to 0 eV": 0.47, "−0.3 to 0 eV": 0.37, "0 to 0.3 eV": 0.29, "0 to 1.5 eV": 0.35}, "shares_at_the_fermi_level_percent": {"Ir 5d": 48, "Ca 3d": 6, "Zn 3d": 3, "the rest": 43}, "states_at_the_fermi_level_per_eV_per_atom_of_its_element": {"Ca 3d": 0.25, "Ir 5d": 0.51, "Zn 3d": 0.015}}, "ground_state": {"method": "r²SCAN", "program": "our DFT code", "energy_above_hull_meV_per_atom": 0, "magnetic_order": "none"}, "notes_on_the_results": {"notes": ["Within 1.5 eV of the Fermi level the density of states, per eV and atom and averaged over about 0.1 eV, is highest (0.68) at −0.75 eV. Within 1.5 eV of the Fermi level it is lowest (0.25) at +0.35 eV.", "The rest of the states lies in shells that aren't named, such as most elements' outer s, or in no orbital, as between the atoms. At the Fermi level it is so large that the named shells are a poor description. Most metals' empty p shells aren't projected on, so their neighbours' counts and shares take in part of that weight."]}, "run_times": {"this_property": ["Our DFT code, r²SCAN single point with density of states, 2 runs (13 atoms, 8×8×8 k-mesh, 14×14×14 k-mesh for the density of states): 30 to 31 s each on 16 vCPUs (AMD EPYC).", "Of these, the runs added for the analysis of the shells (methods run: r²SCAN) used 8.0 vCPU-minutes.", "Of these, the runs added for the analysis of the Fermi level (methods run: r²SCAN) used 8.3 vCPU-minutes.", "A calculation may also rest on runs that weren't added for it."]}}